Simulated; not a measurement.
{"property": "XPS core-level shifts at a defect", "host": "silicon", "formula": "Si", "space_group": "Fd-3m", "defect": "an interstitial Tc", "symbol": "Tc_i(+1)", "charge": 1, "series": ["Core-level shifts of Tc in silicon", "Core-level shifts of the host's atoms around an interstitial guest in silicon"], "method": "Every value is calculated by DFT, and not measured, in the plane-wave PAW program VASP 6.6.1. The cell has 216 sites, on a lattice from r²SCAN in our DFT code, with one mean-value k-point, a cutoff of 320 eV and the PAW files Si_GW and Tc_pv. The start is the lowest state of this charge in an earlier search of many sites, shapes and spins, in r²SCAN and HSE06. Its relaxation is in the meta-GGA r²SCAN, as a closed shell. That state's bonds, charges and core levels are used to choose at most three atoms, within 5.5 Å of the defect. On that structure, r²SCAN, the screened hybrid HSE06 and the GGA PBEsol give each one's binding energy as the difference of two total energies (ΔSCF), without and with a whole core hole. Its electron leaves the cell, the valence electrons relax, and the atoms and the other core electrons are held. The hole has no spin, and there is no spin–orbit coupling. Such an energy holds a constant of the PAW file, so only its shift is given, from a reference in the same supercell. Our own code aligns each cell with the perfect one by its far atoms' core levels, and takes out the potential of a charged defect's images, as Kumagai and Oba's point charges (Phys. Rev. B 89, 195205) in the crystal's calculated static permittivity. The warm-ups start from neutral atoms' density, which in a charged cell draws a harmless warning from VASP's mixer (BRMIX).", "definitions": "A positive shift is to a higher binding energy. It's that between two peaks of one sample, with one Fermi level, in the limit of few defects. A defect that moves the Fermi level also moves all the peaks together, which isn't counted. A charged defect's own potential is counted, with no screening by free carriers or by a nearby defect of the other sign. The initial-state part is from the Kohn–Sham core level in the ground state, and the screening part is the rest, which is negative where the electrons screen the hole better than at the reference. The final state is the one that an SCF with a closed shell reached, and there are no satellites, widths or intensities. Few atoms lie beside a dilute defect, so a shift doesn't show that its peak could be seen. A small v is a vacancy.", "lab_check": "This method missed its lab check, whose mark was a mean miss of 25%. On 36 shifts of a host's atom with one or two known bonds changed, r²SCAN's mean miss was 0.63 eV, or 56% of the measured shifts' mean size (59% in HSE06 and 52% in PBEsol). Of the 34 that were measured at 0.3 eV or more, it gave 33 the right sign and 1 almost no shift, but it gave the smaller shift of Si–H in silicon the wrong sign. All are lines of O, C, Si, Ge or As, so no metal's line was checked, and none was measured at a lone defect in a bulk crystal. They are of the same bond at a surface, at an interface or in a film, where its strain, screening and charge differ. Our shift was too large in 13 of the 14 where our defect was charged (mostly O–H), and too small in 15 of the 22 where it was neutral. On 6 shifts between two forms of a guest, mostly in heavily doped or implanted samples, r²SCAN's mean miss was 2.55 eV (89%), with every sign right. Most of that miss is from two shifts in SiO₂ between forms of opposite charge, which it made about 2.5 times too large.", "known_error": "In our tests in r²SCAN, a cell about twice as large moved 35 shifts at 16 charged defects by a mean 0.02 eV (1.5% of their mean size) and at most 0.08, and 12 shifts at 6 neutral ones by a mean 0.04 eV (6%) and at most 0.15, at a deep defect in silicon. A cutoff of 600 eV with harder PAW files for the light elements moved 20 shifts by a mean 0.01 eV (0.7%). Like atoms' core levels in the perfect cells differ by up to 0.04 eV, and mostly by under 0.01, so a shift of under 0.1 eV means little. Searching 47 defects again, with three times the random moves, found a state that was over 0.1 eV lower at 5 of their 154 stable charges (3%), all in oxides.", "notes": ["With one k-point, atoms that should be alike beside a deep defect in silicon can differ in their places and shifts, and the most shifted of them is the one given. ", "In our tests on a few gas molecules, the frozen core of this PAW file for Si made Si 2p shifts about 10% larger than all-electron ΔSCF's in PySCF with bonds to F or Cl, and about 20% with bonds to O."], "lines": [{"line": "Tc 3d", "atom": "Tc1", "which": "the defect's own Tc", "neighbours_in_r²SCAN": "10 Si at 2.43 to 2.74 Å", "against": "the line of Tc_Si(-1) in the same crystal", "note": "With the hole the lowest empty level lies only 0.15 eV in r²SCAN above the highest filled one, at this k-point, and the far atoms feel only part of the charge that they do of a hole in the perfect crystal (60% in r²SCAN). So some charge may have fallen towards that hole, or another final state may lie close by, and this shift is less sure.", "shift_eV": {"r²SCAN": 1.76, "HSE06": 1.99}, "no_value": {"PBEsol": "With the core hole, the far atoms feel about half of the usual charge or less, by a rough test of ours. So unless a filled defect level is only polarised, the valence band may have given the defect much of an electron, leaving a hole spread over the cell, whose energy this cell can't give."}, "agreement_between_methods": "The two methods agree on the sign. They span 0.23 eV, or 12% of their mean size.", "parts_in_r²SCAN_eV": {"initial_state": 1.87, "screening": -0.11}, "alignment_and_images_included_in_r²SCAN_eV": 0.47, "reference_sites_in_r²SCAN": [{"neighbours": "4 Si at 2.33 Å"}]}, {"line": "Si 2p", "atom": "Si2", "which": "the Si whose bonds the defect changes most, or one of several such, which is on or near a site of its own, 2.4 Å from the nearest part of the defect", "neighbours_in_r²SCAN": "4 Si at 2.33 to 2.40 Å and 1 Tc at 2.43 Å", "against": "the line of Si in the perfect crystal", "shift_eV": {"r²SCAN": 0.65, "HSE06": 0.71, "PBEsol": 0.54}, "agreement_between_methods": "The three methods agree on the sign. They span 0.17 eV, or 27% of their mean size.", "parts_in_r²SCAN_eV": {"initial_state": 0.81, "screening": -0.16}, "alignment_and_images_included_in_r²SCAN_eV": 0.26, "reference_sites_in_r²SCAN": [{"neighbours": "4 Si at 2.36 Å"}]}], "structure_in_r²SCAN": {"shape": "One Tc lies between the sites, with 10 Si at 2.43 to 2.74 Å.", "largest_force_eV_per_Å": 0.02, "triplet_above_the_closed_shell_at_this_structure_and_k_point_eV": 0.48, "nearest_and_most_shifted_atoms": {"columns": "atom, x, y and z (Å from the defect's middle), and initial-state shift (eV; Si 2p and Tc 3d) from its own site in the perfect crystal, or for one of the defect's own atoms from its reference", "rows": ["Tc1 0.000 0.000 0.000 +1.87", "Si2 1.402 1.404 -1.403 +0.81", "Si3 1.402 -1.413 1.414 +0.79", "Si4 -1.415 -1.413 -1.403 +0.79", "Si5 -1.415 1.406 1.415 +0.78", "Si6 2.729 -0.006 0.006 +0.46", "Si7 -0.006 -0.007 -2.729 +0.46", "Si8 -0.008 2.730 0.008 +0.46", "Si9 -0.005 -2.739 0.003 +0.45", "Si10 -0.006 -0.001 2.739 +0.45", "Si11 -2.739 -0.003 0.005 +0.45", "Si12 4.068 1.368 1.376 +0.30", "Si13 4.069 -1.376 -1.367 +0.30", "Si14 -1.377 1.367 -4.069 +0.30", "Si15 1.367 -1.376 -4.070 +0.30", "Si16 -1.377 4.070 -1.367 +0.30"]}, "references": {"Tc_Si(-1)": "One Tc lies on a 4-fold site of Si, with 4 Si at 2.33 Å."}, "primitive_cell_Å": ["0.0000 2.7221 -2.7221", "-2.7221 -2.7221 0.0000", "0.0000 2.7221 2.7221"], "supercell_matrix": [[-3, -6, -3], [-3, 0, 3], [-3, 0, -3]], "nearest_image_Å": 16.3}, "run_times": ["r²SCAN relaxation in VASP, with core levels and a triplet's single point, 2 runs (216 to 217 atoms): 695 to 957 s each on 16 vCPUs (AMD EPYC).", "r²SCAN relaxation of the perfect cell in VASP, with core levels and Bader charges (216 atoms): 466 s on 16 vCPUs (AMD EPYC).", "r²SCAN single point in VASP, and its Bader charges in critic2 (216 atoms): 447 s on 16 vCPUs (Intel Xeon).", "r²SCAN single points without a core hole and with each, in VASP, from a semilocal warm-up, 3 runs (216 to 217 atoms): 488 to 3,215 s each on 16 vCPUs (AMD EPYC, Intel Xeon).", "HSE06 single point without a core hole, in VASP, from a semilocal warm-up, 3 runs (216 to 217 atoms): 1,142 to 1,460 s each on 16 vCPUs (AMD EPYC).", "HSE06 single point with a core hole, in VASP, from a semilocal warm-up, 4 runs (216 to 217 atoms): 851 to 1,518 s each on 16 vCPUs (AMD EPYC, Intel Xeon).", "PBEsol single points without a core hole and with each, in VASP, from a semilocal warm-up, 3 runs (216 to 217 atoms): 297 to 988 s each on 16 vCPUs (AMD EPYC).", "PBEsol single point without a core hole, in VASP, from a semilocal warm-up (216 atoms): 156 s on 16 vCPUs (AMD EPYC)."]}